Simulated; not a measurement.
{"formula": "K3BiTe3", "space_group": "P2_13", "property": "Bader charges", "method": {"name": "r²SCAN+rVV10, with Bader's analysis of the density", "program": "our DFT code", "known_error": "In our tests on over 100 crystals, our DFT code's and VASP's mean charges of an element differed by 0.01 e in the median, and by about 0.3 e at most, in perchlorates, where our DFT code's match a calculation with all the electrons."}, "notes": ["A Bader charge is not an oxidation state: in a salt it's usually smaller, and in an alloy it also counts how the atoms share the space.", "Our own script averages the atoms' charges, and gives any maximum of the density on a bond between two like atoms of a non-metal or metalloid to those atoms.", "The values leave out spin–orbit coupling.", "The remaining notes are on the crystal's structure and ground state.", "Without spin–orbit coupling, the gap in r²SCAN+rVV10 of a compound of Pb, Bi or Po can be far wider than the real one, as it is in PbTe and Bi₂Te₃.", "With spin–orbit coupling a gap in r²SCAN+rVV10 is usually too narrow, so it needn't be nearer the real one than the gap without."], "caution": "The crystal's structure or ground state is in some doubt; see the notes after the results.", "values": {"mean_charges_e": {"K": 0.79, "Bi": 0.61, "Te": -0.99}, "mean_basin_volumes_Å3": {"K": 22.8, "Bi": 36.1, "Te": 55.5}}, "structure": {"cell": {"a": 10.274}, "sites": [["K", "4a", 0.0737, 0.0737, 0.0737], ["K", "4a", 0.319, 0.319, 0.319], ["K", "4a", 0.8287, 0.8287, 0.8287], ["Bi", "4a", 0.5385, 0.5385, 0.5385], ["Te", "12b", 0.0014, 0.729, 0.1196]], "relaxed_in": "r²SCAN+rVV10", "starting_structure": "a measured one from the Crystallography Open Database"}, "ground_state": {"method": "r²SCAN+rVV10", "program": "our DFT code", "energy_above_hull_meV_per_atom": 0, "magnetic_order": "none"}, "notes_on_the_results": {"notes": ["The remaining notes are on the crystal's structure and ground state.", "The ground state's band edges weren't searched for again with spin–orbit coupling, so its gap with that may be too wide."]}, "run_times": {"this_property": ["Our DFT code, r²SCAN+rVV10 single point with Bader charges (28 atoms, 54 k-points): 28 s on 16 vCPUs (AMD EPYC)."]}}